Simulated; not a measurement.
{"formula": "MgPt2In", "space_group": "Pmm2", "property": "plasma frequency and Fermi velocity", "method": {"name": "r²SCAN", "program": "The DFT code and BoltzTraP2 26.3.1", "known_error": "In our tests on 28 metals, its plasma frequencies missed the measured ones by 13% in the median and were mostly too high, most of all in the magnets Fe and FeSn, at 1.7 and 2.6 times the measured."}, "notes": ["BoltzTraP2 interpolated the bands from 488 irreducible k-points. The sums over the Fermi surface are at 300 K, without spin–orbit coupling. The plasma frequency is Drude's, unscreened. All electrons are taken to have one mean free path λ, which isn't calculated. Correlations that make electrons heavier are left out."], "caution": "The crystal's structure or ground state is in some doubt; see the notes after the results.", "structure": {"cell": {"a": 2.967, "b": 4.717, "c": 4.769}, "sites": [["Mg", "1a", 0, 0, 0], ["Pt", "1c", 0.5, 0, 0.4904], ["Pt", "1d", 0.5, 0.5, 0.0525], ["In", "1b", 0, 0.5, 0.5528]], "relaxed_in": "r²SCAN", "starting_structure": "a calculated one from the Alexandria database"}, "values": {"plasma_frequency_eV": 7.15, "rms_fermi_velocity_1e5_m_per_s": 11.4, "resistivity_times_mean_free_path_1e-16_ohm_m2": 11.1, "lowest_plasma_frequency_eV": 5.78, "highest_plasma_frequency_eV": 7.84, "resistivity_times_mean_free_path_along_best_axis_1e-16_ohm_m2": 9.27, "resistivity_times_mean_free_path_along_worst_axis_1e-16_ohm_m2": 17.4}, "ground_state": {"method": "r²SCAN", "program": "dft", "energy_above_hull_meV_per_atom": 53, "magnetic_order": "none"}, "notes_on_the_results": {"notes": ["The plasma frequency is 7.84 eV along b, 7.66 along c and 5.78 along a, with a root mean square of 7.15. On their own k-mesh, these sums have 0.25 states per eV and atom at the Fermi level.", "The resistivity times λ is 9.27 × 10⁻¹⁶ Ω m² along b, 9.62 along c and 17.4 along a, with a harmonic mean of 11.1.", "The remaining notes are on the crystal's structure and ground state.", "Another structure of this formula, one from Alexandria in space group P4/mmm, lies 34 meV per atom below the crystal."]}, "run_times": {"this_property": ["r²SCAN single point with band energies, 3 runs (4 atoms, 648 k-points): from 17 s (bands at 192 k-points) to 23 s (bands at 488 k-points) on 4 vCPUs (Intel Xeon), summing to 62 s.", "BoltzTraP2, band interpolation and Boltzmann transport, 2 runs (4 atoms, 3 bands): 5 s (192 irreducible k-points) and 6 s (488 irreducible k-points) on 4 vCPUs (AMD EPYC).", "Together these used 4.9 vCPU-minutes."]}}